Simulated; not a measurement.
{"formula": "BaAg4Au8", "space_group": "I4/mmm", "property": "plasma frequency and Fermi velocity", "method": {"name": "r²SCAN", "program": "The DFT code and BoltzTraP2 26.3.1", "known_error": "In our tests on 28 metals, its plasma frequencies missed the measured ones by 13% in the median and were mostly too high, most of all in the magnets Fe and FeSn, at 1.7 and 2.6 times the measured."}, "notes": ["BoltzTraP2 interpolated the bands from 1503 irreducible k-points. The sums over the Fermi surface are at 300 K, without spin–orbit coupling. The plasma frequency is Drude's, unscreened. All electrons are taken to have one mean free path λ, which isn't calculated. Correlations that make electrons heavier are left out."], "structure": {"cell": {"a": 9.494, "c": 5.674}, "sites": [["Ba", "2a", 0, 0, 0], ["Ag", "8f", 0.25, 0.25, 0.25], ["Au", "8i", 0.3508, 0, 0], ["Au", "8j", 0.2779, 0.5, 0]], "relaxed_in": "r²SCAN", "starting_structure": "a calculated one from the Alexandria database"}, "values": {"plasma_frequency_eV": 4.63, "rms_fermi_velocity_1e5_m_per_s": 8.75, "resistivity_times_mean_free_path_1e-16_ohm_m2": 21.1, "lowest_plasma_frequency_eV": 4.56, "highest_plasma_frequency_eV": 4.66, "resistivity_times_mean_free_path_along_best_axis_1e-16_ohm_m2": 21.0, "resistivity_times_mean_free_path_along_worst_axis_1e-16_ohm_m2": 21.4}, "ground_state": {"method": "r²SCAN", "program": "dft", "energy_above_hull_meV_per_atom": 58, "magnetic_order": "none"}, "notes_on_the_results": {"notes": ["The plasma frequency is 4.66 eV in the ab plane and 4.56 along c, with a root mean square of 4.63. On their own k-mesh, these sums have 0.21 states per eV and atom at the Fermi level.", "The resistivity times λ is 21.0 × 10⁻¹⁶ Ω m² in the ab plane and 21.4 along c, with a harmonic mean of 21.1."]}, "run_times": {"this_property": ["r²SCAN single point with band energies (13 atoms, 180 k-points, bands at 42 k-points): 38 s on 4 vCPUs (Intel Xeon).", "r²SCAN single point with band energies, 10 runs (13 atoms, 180 k-points): from 19 s (bands at 94 k-points) to 80 s (bands at 320 k-points) on 16 vCPUs (Intel Xeon), summing to 8.3 min.", "BoltzTraP2, band interpolation and Boltzmann transport, 5 runs (13 atoms, 5 bands): from 6 s (42 irreducible k-points) to 20 s (1,503 irreducible k-points) on 4 vCPUs (Intel Xeon), summing to 54 s.", "Together these used 2.3 vCPU-hours."]}}